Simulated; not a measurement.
{"formula": "TiGeTe6", "space_group": "C2/m", "property": "point defect", "of": {"defect": "interstitial H"}, "method": {"name": "r²SCAN+rVV10 supercell at one k-point, searched from several starting structures in PBEsol, corrected for its size, and set against HSE06's band edges", "program": "VASP 6.6.1, with our DFT code for the band edges and the permittivity, and pydefect 0.10.1 for the correction", "known_error": "Hydrogen's levels were 0.07 eV from measured ones on average in eight semiconductors; formation energies were 0.5 eV off for Schottky and Frenkel pairs, nearly all in halides, and a like calculation of neutral oxygen vacancies was 0.8 eV off."}, "notes": ["H₂ is taken as no richer than at 1000 K and 1 bar, and all else is at 0 K.", "Only its likeliest places were calculated, so a lower one may have been missed. Only the nearest neighbours are listed, so longer bonds may be left out."], "caution": "Some of these results are doubtful; see the notes after them.", "structure": {"cell": {"a": 14.289, "b": 3.916, "c": 17.631, "beta": 104.96}, "sites": [["Ti", "4i", 0.2357, 0, 0.2598], ["Ge", "4i", 0.2203, 0, 0.4066], ["Te", "4i", 0.0893, 0, 0.1163], ["Te", "4i", 0.1281, 0, 0.6545], ["Te", "4i", 0.1831, 0, 0.8202], ["Te", "4i", 0.3456, 0, 0.9812], ["Te", "4i", 0.3746, 0, 0.5361], ["Te", "4i", 0.4149, 0, 0.7459]], "relaxed_in": "r²SCAN+rVV10", "starting_structure": "a calculated one from the Materials Project"}, "values": {"host_band_gap_eV": 0.56, "stable_charges": [1, -1], "transition_levels": [{"charges": "+1/-1", "above_valence_band_eV": 0.4, "below_conduction_band_eV": 0.16}], "formation_energy_with_fermi_level_at_valence_band_top_eV": {"+1": 1.28, "0": 1.82, "-1": 2.08}, "formation_energy_with_fermi_level_in_mid_gap_eV": 1.56, "growth_for_these_energies": {"favours_the_defect": "most", "chemical_potentials_from_elements_at_0_K_eV": {"H": -0.71}, "in_equilibrium_with": ["H₂ gas at 1000 K and 1 bar"]}, "capture_of_a_carrier": {"charge_before": 0, "captures": "electron", "zero_phonon_line_eV": 0.3, "relaxation_energy_eV": 0.18, "mean_phonon_energy_meV": 51, "huang_rhys_factor": null, "classical_barrier_to_nonradiative_capture_eV": 0.02, "emission_peak_if_radiative_eV": null, "emission_width_at_300_K_eV": null}}, "ground_state": {"method": "r²SCAN+rVV10", "program": "our DFT code", "energy_above_hull_meV_per_atom": 0, "magnetic_order": "none"}, "notes_on_the_results": {"notes": ["Charges from +1 to −1 were calculated, in a supercell of 80 atoms whose images lie 12.1 Å apart. There, at one mean-value k-point, away from Γ, VASP relaxed 13 defect structures with PBEsol, and then, with r²SCAN+rVV10, the best at each charge that the defect held. A relaxation stops, often at its first step in the second functional, once it is predicted to gain under 4 meV more in the first or 8 meV in the second, and that gain is counted. One that runs out of steps may have up to 50 meV left. The size correction (after Kumagai and Oba) uses a static permittivity of 9 to 66 by axis, from our DFT code's perturbation theory with r²SCAN. That functional gives this crystal a direct gap of only 0.53 eV, so the permittivity is a rough one, from a coarse k-mesh that avoids the points of high symmetry.", "Aligned by the mean electrostatic potential, HSE06's valence-band top lies 0.06 eV below r²SCAN+rVV10's, and its conduction-band bottom 0.12 eV above r²SCAN+rVV10's, whose gap is 0.38 eV with the supercell's settings. These values leave out spin–orbit coupling, which narrows the ground state's gap by 0.05 eV. Unless it is said below, a deep level stays put while those edges move, so its depth changes by that edge's shift.", "The level (+1/−1) takes more than one electron at once (negative U), and there the charge 0 lies 0.14 eV higher.", "At a charge of +1, it has 1 Te at 1.67 Å. At a charge of −1, it has 2 Te at 1.78 to 2.05 Å.", "At a charge of 0 the defect can capture an electron from the conduction-band bottom, which frees 0.30 eV. The atoms then move, by 4.1 amu^½ Å in mass-weighted distance, and give 0.18 eV to phonons, so the emission peaks at 0.12 eV. Of that relaxation, 0.03 eV is the correction for the cell's size, mostly for the ions' polarisation beyond it. The motion and its forces are only those within the cell. By the forces that set off that motion, the phonons' mean energy is 51 meV, and so the Huang–Rhys factor is 3.5. That makes the band 0.23 eV wide at half its height in the cold, and 0.26 eV at 300 K. The two states' parabolas cross 0.02 eV up, which is the classical barrier to capture without light. Any error in HSE06's gap passes into these energies. This capture is at the level (0/−1), 0.26 eV above the valence-band top and 0.30 eV below the conduction-band bottom. That isn't among the levels above, since the state at a charge of 0 misses being stable by 0.14 eV where it comes nearest. In that state, with one unpaired electron and 46% of the atoms' spin on three Te, it has 2 Te at 1.86 to 1.91 Å. Stiff modes rule the phonons' mean energy, and far softer ones the atoms' motion, so that Huang–Rhys factor can't be trusted. By these energies so much of what the capture frees goes to phonons that it would hardly give light, so its peak and width are only for information. In our tests in GaN, this method's emission peaks were 0.15 to 0.9 eV too low.", "The remaining notes are on the crystal's structure and ground state.", "In r²SCAN+rVV10, a gap as narrow as this crystal's is often half the real one, or less."]}, "run_times": {"this_property": ["Our DFT code, r²SCAN single point (16 atoms, 24 k-points): 12 s on 4 vCPUs (AMD EPYC).", "Our DFT code, r²SCAN single point (16 atoms, 90 k-points): 7 s on 16 vCPUs (AMD EPYC).", "Our DFT code, r²SCAN single point with band energies, 4 runs (16 atoms, 60 k-points): from 11 s (bands at 11 k-points) to 37 s (bands at 88 k-points) on 16 vCPUs (AMD EPYC), summing to 91 s.", "Our DFT code, HSE06 single point with band energies (16 atoms, 40 k-points, bands at 9 k-points): 6.9 min on 32 vCPUs (AMD EPYC).", "Our DFT code, HSE06 single point (16 atoms, 40 k-points): 4.3 min on 32 vCPUs (AMD EPYC).", "Our DFT code, r²SCAN single point with band energies (16 atoms, 48 k-points, bands at 4 k-points): 25 s on 4 vCPUs (AMD EPYC).", "Our DFT code, r²SCAN DFPT permittivity and Born charges with their ground state (16 atoms, 24 k-points): 7.0 min on 16 vCPUs (AMD EPYC).", "Our DFT code, r²SCAN DFPT Γ-point phonons with their ground state (16 atoms, 24 k-points): 36 min on 16 vCPUs (AMD EPYC).", "pydefect, finite-size charge corrections, 15 runs: 2 to 4 s each on 4 vCPUs, summing to 43 s.", "Its runs, timed or not, include those on the perfect crystal, and any on an element, but not those behind its hull of competing phases."]}}